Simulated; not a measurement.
{"formula": "Ag6CoF12", "space_group": "P-1", "property": "plasma frequency and Fermi velocity", "method": {"name": "r²SCAN+U (U = 2.3 eV on Co)", "program": "The DFT code and BoltzTraP2 26.3.1", "known_error": "In our tests on 28 metals, its plasma frequencies missed the measured ones by 13% in the median and were mostly too high, most of all in the magnets Fe and FeSn, at 1.7 and 2.6 times the measured."}, "notes": ["BoltzTraP2 interpolated the bands from 1192 irreducible k-points. The sums over the Fermi surface are at 300 K, without spin–orbit coupling. The plasma frequency is Drude's, unscreened. All electrons are taken to have one mean free path λ, which isn't calculated. Correlations that make electrons heavier are left out.", "These figures depend on the U, and this method can leave a real Mott insulator metallic.", "These are the figures of the magnetic order that is given, and can change much with that order.", "The remaining notes are on the crystal's structure and ground state.", "r²SCAN+U can choose the wrong magnetic order, or give one to a crystal that really has none.", "With a U, an order of the d orbitals can distort a crystal far more than it really does."], "caution": "The crystal's structure or ground state is in some doubt; see the notes after the results.", "values": {"plasma_frequency_eV": 0.54, "rms_fermi_velocity_1e5_m_per_s": 0.66, "resistivity_times_mean_free_path_1e-16_ohm_m2": 118, "lowest_plasma_frequency_eV": 0.44, "highest_plasma_frequency_eV": 0.61, "resistivity_times_mean_free_path_along_best_axis_1e-16_ohm_m2": 96.8, "resistivity_times_mean_free_path_along_worst_axis_1e-16_ohm_m2": 170, "spin_polarisation_of_current_percent": 100}, "structure": {"cell": {"a": 6.581, "b": 6.588, "c": 6.616, "alpha": 99.61, "beta": 100.1, "gamma": 100.07}, "sites": [["Ag", "2i", 0.1427, 0.2931, 0.5889], ["Ag", "2i", 0.2974, 0.5998, 0.1397], ["Ag", "2i", 0.4003, 0.8582, 0.7046], ["Co", "1a", 0, 0, 0], ["F", "2i", 0.0184, 0.9334, 0.7054], ["F", "2i", 0.0672, 0.2847, 0.9856], ["F", "2i", 0.1626, 0.627, 0.4223], ["F", "2i", 0.2949, 0.9809, 0.0679], ["F", "2i", 0.3686, 0.5664, 0.8195], ["F", "2i", 0.4196, 0.164, 0.6125]], "relaxed_in": "r²SCAN+U (U = 2.3 eV on Co)", "starting_structure": "a calculated one from the Alexandria database"}, "ground_state": {"method": "r²SCAN+U", "program": "dft", "energy_above_hull_meV_per_atom": 3, "magnetic_order": "ferrimagnetic"}, "notes_on_the_results": {"notes": ["The plasma frequency is 0.61 eV at 8° from [10−1], 0.56 at 21° from b and 0.44 at 8° from [111], with a root mean square of 0.54.", "The resistivity times λ is 96.8 × 10⁻¹⁶ Ω m² at 14° from [10−1], 108 at 18° from [1−10] and 170 at 10° from [111], with a harmonic mean of 118.", "The mean plasma frequency is 0.54 eV for the majority spin and 0.00 eV for the minority spin, which add in squares. In these sums the two spins have 0.37 and 0.00 states per eV and atom. With one relaxation time, the current's spin polarisation is 100%, in favour of the majority spin.", "The remaining notes are on the crystal's structure and ground state.", "The crystal's relaxation began in space group R-3 with 19 atoms in the primitive cell, and didn't keep that symmetry.", "The crystal comes out as a metal with its U, which suits insulators: a U favours moments, and an order of charges or orbitals that would open a gap can be missed."]}, "run_times": {"this_property": ["r²SCAN+U single point with band energies, 8 runs (19 atoms, 8×8×8 k-mesh, spin-polarised): from 2.0 min (bands at 211 k-points) to 2.8 min (bands at 158 k-points) on 16 vCPUs (AMD EPYC), summing to 18 min.", "BoltzTraP2, band interpolation and Boltzmann transport, 3 runs (19 atoms): from 3 s (7 bands, 158 irreducible k-points) to 5 s (7 bands, 1,192 irreducible k-points) on 4 vCPUs (AMD EPYC), summing to 11 s.", "Together these used 4.7 vCPU-hours."]}}